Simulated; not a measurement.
{"formula": "CdIn2SnBr6", "space_group": "P4mm", "property": "Mössbauer parameters", "of": {"nucleus": "119Sn"}, "method": {"name": "r²SCAN+rVV10", "program": "dft", "known_error": "In our tests its isomer shifts missed 27 measured ones by 0.12 mm/s on average, and its splittings were typically a quarter off, and too large for tin(II)."}, "notes": ["The parameters are for atoms at rest. Velocities are for the γ ray of 23.87 keV. The splitting has the sign of eQVzz, for the excited level's tabulated quadrupole moment Q of −132 mb (Stone, IAEA, INDC(NDS)-0833, 2021).", "The isomer shift is against CaSnO₃ or SnO₂, from the density at the nucleus by a straight line that is fitted to the measured shifts of 27 sites. How well it ranks similar crystals hasn't been tested.", "Spin–orbit coupling is left out, which can move the gradients at and beside In and Sn. In our tests it moved some heavy elements' by next to nothing, and Bi's in Bi₂Se₃ by over half.", "The remaining notes are on the crystal's structure and ground state.", "The gap of a halide in r²SCAN+rVV10 is typically 25 to 35% too narrow, by our tests."], "caution": "The crystal's structure or ground state is in some doubt; see the notes after the results.", "values": {"sites": {"Sn": {"isomer_shift_mm_per_s": 4.09, "quadrupole_splitting_mm_per_s": 0.52, "Vzz_1e21_V_per_m2": -6.3, "asymmetry": 0, "Vzz_axis": "along c (towards a neighbouring Br)"}}}, "structure": {"cell": {"a": 7.803, "c": 5.845}, "sites": [["Cd", "1a", 0, 0, 0], ["In", "2c", 0.5, 0, 0.4191], ["Sn", "1b", 0.5, 0.5, 0.0197], ["Br", "1a", 0, 0, 0.5559], ["Br", "1b", 0.5, 0.5, 0.5516], ["Br", "4d", 0.241, 0.241, 0.1015]], "relaxed_in": "r²SCAN+rVV10", "starting_structure": "a calculated one from the Alexandria database"}, "ground_state": {"method": "r²SCAN+rVV10", "program": "dft", "energy_above_hull_meV_per_atom": 99, "magnetic_order": "none"}, "notes_on_the_results": {"notes": ["By Löwdin's projections, Sn's valence shell holds 1.92 s and 1.49 p electrons, of which the p orbital along the axis of Vzz holds 0.53 electrons, and the two across it 0.48 each on average. These counts move charge from anions to cations, so they compare only between sites with like neighbours, and to about 0.03 electron. In our tests an imbalance of under 0.2 electron followed the gradient poorly. In a few test crystals an s electron was worth about +3.6 mm/s of shift, and a p electron −0.4.", "The remaining notes are on the crystal's structure and ground state.", "The crystal's strongest bonds, judged by their lengths, formed layers before its relaxation, and now form a three-dimensional network."]}, "run_times": {"this_property": ["r²SCAN+rVV10 single point with electric field gradients (10 atoms, 175 k-points): 41 s on 4 vCPUs (Intel Xeon).", "r²SCAN+rVV10 single point (10 atoms, 175 k-points): 56 s on 4 vCPUs (Intel Xeon).", "Together these used 6.5 vCPU-minutes."]}}